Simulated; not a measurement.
{"material": "amorphous SiO₂/largely crystalline HfO₂ with an oxide layer of 50% Nb and 50% Zr, at 10.9×10¹⁴ cations/cm²", "family": "thinner and thicker dipole layers between amorphous silica and largely crystalline hafnia", "design": {"dopant": "Zr", "codopant": "Nb", "share": 50, "cations": 12}, "added_cations_1e14_per_cm2": {"Nb": 5.44, "Zr": 5.44}, "method": "Learned potentials made this structure. NEP89 quenched the two films, and PET-MAD relaxed them, and then, with every mass set to 25 u, melted the middle of the stack at 5000 K, held it at 3200 K for 4.5 ps, cooled it to 1400 K in 9 ps and then to 100 K, and relaxed it. r²SCAN at 500 eV (PAW, Γ point, dipole correction) then relaxed it for up to 12 steps, towards 0.12 eV/Å. Atoms tagged 0 stayed where the potentials put them, and those tagged 2 moved as one body. The undoped stacks' and crystalline oxides' values were calculated beforehand in the DFT code, with the same PAW files. A threshold shift is the vacuum step of a blank, which is the same stack with a layer of HfO₂, less this stack's. The blank's layer has as many cations as this one. What HSE06 adds to the blank is taken from a blank with eight. No cell was tested for whether bonds still join the silica to the hafnia.", "check_against_measurements": "At this dose the method failed its check. With La, Al and Y, mean shifts from the blank were 0.37 V off, where predicting no shift gives 0.29, though the three came out in the measured order. From the stack with no layer, which wasn't the check's zero, they were 0.20 V off. The measured values were interpolated or scaled from other doses, and the other elements and quantities are unchecked at this one. No measured shift was compared for Nb. No measured shift was compared for Zr.", "limits": "There is no silicon channel, gate metal or fixed charge, and the layer was put at the interface by hand. The potentials have no explicit long-range electrostatics. PET-MAD's energies favour large dipoles more than r²SCAN's do, so it probably exaggerates differences between layers. The slab's free faces can set its gap. The melt's height is fixed by an assumed volume for each oxide, which the added thickness mostly repeats.", "note": "This is one small glass. Its step scatters from glass to glass by 0.6 to 1.2 V, depending on the layer, so only the mean of many is a prediction. A state's shares are as the DFT code divides it among the atoms, and another division would give other shares.", "zero_of_the_shifts": "The blank only adds HfO₂ to HfO₂, which should shift nothing, yet its vacuum step lies 0.41 ± 0.05 V from that of the stack with no layer, for an unknown cause. So the zero of these shifts is unsure by about that much, and those from the blank were mostly more negative than the measured ones. This layer's mean shift is negative from the blank and positive from the stack with no layer, so the calculation doesn't show which way it moves a threshold.", "threshold_shift_of_all_cells_V": {"mean": -0.252, "standard_error": 0.07, "cells": 127, "mean_from_the_stack_with_no_layer": 0.148}, "r2SCAN": {"vacuum_step_hafnia_less_silica_eV": -1.935, "slab_gap_eV": 2.986, "highest_filled_state_shares": {"O": 0.93, "Si": 0.0, "Hf": 0.02, "Nb": 0.01, "Zr": 0.04}, "lowest_empty_state_shares": {"O": 0.32, "Si": 0.0, "Hf": 0.05, "Nb": 0.62, "Zr": 0.01}, "threshold_shift_V": -0.136, "largest_force_left_eV_per_angstrom": 0.096, "dopants": {"Nb": {"effective_coordination_number": 4.65, "oxygen_bond_angstrom": 1.916, "share_of_its_oxygens_on_Si": 0.07, "share_of_its_oxygens_on_Hf": 0.67}, "Zr": {"effective_coordination_number": 4.95, "oxygen_bond_angstrom": 2.049, "share_of_its_oxygens_on_Si": 0.29, "share_of_its_oxygens_on_Hf": 0.38}}, "Si_O_Si_bridges": 44, "oxygens_on_one_Si": 8, "O_O_bonds": 0}, "structure_from_the_learned_potentials": {"cell_angstrom": [10.5, 10.5, 31.0], "elements": "O O O Si O O Si Si O O O O O O Si O O Si Si O O O Si O O Si Si Si Si O O O Si Si O O O O O O O O O Si O Si O O O O O O Si Si Si O Si O Si O Si O O Si O Si Si O O O O O O O Hf Hf O O O Hf O O O Hf O Hf Hf O O O O Hf O Hf O O Hf O Hf O Hf O O Hf O Hf O O O O O O Hf O O O O Hf Hf Hf O O O O O Hf O Hf O O O Hf Hf Hf O O Hf O Hf O O O O O O O Nb O Zr O O Nb O O O O Nb O O O O Zr O Zr Zr Nb O O Nb O O Zr O O O O O O O O O Nb Zr", "tags": "010101000100110001111001111100000010100001110011001100111000000011110011212111122111122221111111211112222122122221112211222111121211211221221121111111111111111111111111111111111111111", "positions_angstrom": [[1.491, 1.993, 8.809], [2.72, 3.733, 10.57], [9.067, 2.102, 5.304], [4.048, 6.188, 13.393], [9.126, 8.83, 7.461], [0.903, 6.388, 11.499], [10.117, 4.784, 8.185], [3.852, 3.66, 6.473], [1.049, 8.034, 7.528], [5.156, 8.527, 10.126], [8.272, 7.332, 5.461], [5.706, 0.946, 8.031], [6.838, 2.045, 9.888], [0.313, 10.122, 9.103], [5.2, 6.271, 7.087], [8.322, 10.027, 5.266], [3.523, 3.583, 8.033], [0.836, 0.912, 9.919], [3.517, 3.495, 11.981], [6.728, 3.037, 14.843], [1.25, 8.779, 12.388], [2.605, 4.09, 5.56], [10.39, 8.672, 8.464], [1.98, 0.527, 11.049], [8.666, 6.212, 11.446], [6.24, 9.487, 10.855], [10.035, 6.33, 10.624], [9.717, 1.496, 12.452], [1.323, 4.971, 5.935], [8.034, 4.657, 5.657], [4.728, 7.453, 6.081], [4.507, 6.543, 8.535], [7.152, 0.854, 8.782], [3.943, 8.838, 6.377], [2.586, 7.86, 10.086], [4.949, 4.838, 6.383], [10.125, 4.932, 9.763], [9.481, 3.463, 7.481], [6.614, 1.457, 5.585], [8.233, 0.871, 7.563], [0.058, 4.29, 5.195], [7.291, 9.996, 9.678], [5.062, 3.009, 11.702], [3.953, 7.94, 9.219], [1.112, 4.947, 7.563], [1.286, 8.006, 5.915], [10.151, 1.576, 10.869], [4.054, 1.726, 9.735], [4.82, 10.1, 5.95], [6.773, 6.34, 7.348], [8.643, 0.378, 12.812], [10.042, 7.67, 9.684], [9.26, 3.594, 5.864], [5.319, 1.043, 6.44], [2.906, 2.767, 9.261], [9.278, 2.89, 13.151], [5.393, 1.809, 10.661], [9.29, 6.03, 7.546], [9.034, 8.709, 5.837], [0.013, 8.662, 5.187], [8.076, 6.075, 6.464], [2.578, 8.879, 5.527], [1.52, 6.485, 5.438], [8.101, 0.973, 5.94], [4.131, 8.964, 16.043], [2.004, 7.588, 11.592], [2.113, 0.866, 12.636], [2.744, 2.326, 12.795], [3.565, 8.89, 7.956], [4.25, 2.17, 6.044], [2.903, 10.487, 13.761], [6.912, 8.737, 12.124], [6.921, 5.421, 25.106], [10.112, 3.691, 21.227], [4.209, 5.658, 25.206], [4.235, 9.096, 21.504], [0.108, 5.697, 19.753], [2.341, 0.768, 21.681], [8.347, 9.003, 19.333], [4.326, 1.756, 25.246], [8.233, 0.307, 25.248], [5.9, 3.085, 18.228], [8.155, 2.233, 19.699], [9.036, 8.817, 21.306], [5.617, 6.209, 13.036], [6.991, 7.349, 24.42], [1.427, 3.614, 23.637], [5.288, 7.371, 25.639], [0.007, 3.538, 25.226], [7.581, 4.09, 21.983], [2.526, 8.999, 20.487], [9.376, 1.892, 17.946], [10.337, 7.383, 21.61], [1.297, 10.411, 19.581], [8.283, 1.49, 22.961], [5.326, 5.326, 19.794], [9.584, 9.129, 25.041], [10.336, 10.366, 21.184], [3.882, 5.336, 21.406], [7.686, 0.101, 21.149], [9.447, 1.73, 21.309], [8.05, 8.107, 25.813], [8.336, 6.231, 23.275], [9.2, 5.158, 24.8], [5.716, 2.005, 23.813], [1.12, 3.865, 19.857], [2.74, 2.165, 24.164], [4.92, 5.445, 23.391], [0.394, 1.83, 19.73], [2.355, 5.071, 24.643], [3.004, 0.047, 25.405], [8.508, 9.062, 23.331], [6.411, 3.927, 23.658], [6.632, 7.298, 18.0], [3.186, 9.262, 23.188], [2.539, 3.694, 21.94], [10.283, 6.818, 25.286], [4.199, 8.985, 24.875], [7.237, 6.437, 16.226], [3.925, 1.916, 21.387], [4.657, 3.706, 25.72], [5.517, 0.066, 25.366], [8.044, 3.345, 24.704], [5.214, 1.218, 19.671], [7.83, 5.344, 19.713], [9.162, 5.596, 21.402], [5.173, 3.537, 21.576], [9.411, 1.85, 24.583], [7.632, 7.299, 21.157], [0.232, 0.401, 25.193], [5.488, 5.537, 16.287], [6.678, 3.763, 20.057], [6.853, 0.165, 23.74], [1.664, 7.13, 19.934], [10.276, 4.601, 15.316], [2.902, 7.399, 25.101], [1.713, 0.269, 23.672], [2.952, 7.466, 18.407], [1.319, 6.876, 23.894], [5.824, 8.82, 23.472], [0.322, 1.865, 23.056], [0.087, 5.188, 23.22], [0.861, 8.845, 24.009], [4.853, 7.205, 21.209], [3.489, 4.72, 12.976], [0.57, 0.849, 13.262], [8.527, 3.58, 14.814], [9.152, 9.747, 15.556], [7.511, 6.801, 12.934], [4.738, 1.276, 16.376], [9.191, 7.044, 16.967], [3.93, 1.931, 18.17], [6.981, 7.875, 14.854], [1.313, 5.972, 17.042], [7.79, 0.376, 17.862], [5.893, 10.49, 14.243], [6.353, 6.963, 19.779], [3.556, 3.342, 17.048], [2.609, 5.279, 19.841], [5.506, 0.355, 11.383], [5.718, 9.059, 19.811], [9.406, 9.061, 17.567], [3.018, 2.684, 19.676], [7.718, 9.628, 14.096], [5.543, 3.652, 16.367], [10.153, 5.266, 16.984], [0.023, 3.649, 18.069], [5.07, 0.367, 22.06], [4.318, 10.466, 15.106], [8.063, 4.569, 16.761], [1.193, 8.475, 15.653], [2.718, 7.394, 16.46], [3.327, 7.256, 12.426], [9.114, 2.23, 16.026], [3.512, 6.466, 14.884], [10.499, 0.268, 17.844], [0.44, 8.594, 18.971], [7.974, 5.454, 14.385], [2.375, 6.612, 22.058], [9.178, 8.157, 13.476], [2.743, 0.486, 18.239], [6.86, 0.041, 19.495], [0.252, 9.163, 14.085]]}, "structure_after_r2SCAN": {"cell_angstrom": [10.5, 10.5, 31.0], "elements": "O O O Si O O Si Si O O O O O O Si O O Si Si O O O Si O O Si Si Si Si O O O Si Si O O O O O O O O O Si O Si O O O O O O Si Si Si O Si O Si O Si O O Si O Si Si O O O O O O O Hf Hf O O O Hf O O O Hf O Hf Hf O O O O Hf O Hf O O Hf O Hf O Hf O O Hf O Hf O O O O O O Hf O O O O Hf Hf Hf O O O O O Hf O Hf O O O Hf Hf Hf O O Hf O Hf O O O O O O O Nb O Zr O O Nb O O O O Nb O O O O Zr O Zr Zr Nb O O Nb O O Zr O O O O O O O O O Nb Zr", "tags": "010101000100110001111001111100000010100001110011001100111000000011110011212111122111122221111111211112222122122221112211222111121211211221221121111111111111111111111111111111111111111", "positions_angstrom": [[1.491, 1.993, 8.809], [2.733, 3.746, 10.585], [9.067, 2.102, 5.304], [4.082, 6.13, 13.332], [9.126, 8.83, 7.461], [0.87, 6.343, 11.497], [10.117, 4.784, 8.185], [3.852, 3.66, 6.473], [1.049, 8.034, 7.528], [5.11, 8.505, 10.124], [8.272, 7.332, 5.461], [5.706, 0.946, 8.031], [6.836, 2.036, 9.895], [0.321, 10.118, 9.055], [5.2, 6.271, 7.087], [8.322, 10.027, 5.266], [3.523, 3.583, 8.033], [0.837, 0.897, 9.863], [3.5, 3.456, 12.004], [6.94, 3.044, 14.606], [1.402, 8.68, 12.416], [2.605, 4.09, 5.56], [10.39, 8.672, 8.464], [1.954, 0.49, 11.007], [8.625, 6.203, 11.338], [6.205, 9.483, 10.786], [10.029, 6.312, 10.588], [9.656, 1.534, 12.291], [1.323, 4.971, 5.935], [8.034, 4.657, 5.657], [4.728, 7.453, 6.081], [4.507, 6.543, 8.535], [7.152, 0.854, 8.782], [3.943, 8.838, 6.377], [2.522, 7.835, 10.01], [4.949, 4.838, 6.383], [10.141, 4.903, 9.759], [9.481, 3.463, 7.481], [6.614, 1.457, 5.585], [8.233, 0.871, 7.563], [0.058, 4.29, 5.195], [7.274, 9.973, 9.635], [5.037, 2.95, 11.728], [3.92, 7.922, 9.2], [1.112, 4.947, 7.563], [1.286, 8.006, 5.915], [10.117, 1.563, 10.732], [4.039, 1.734, 9.722], [4.82, 10.1, 5.95], [6.773, 6.34, 7.348], [8.429, 0.593, 12.638], [10.061, 7.67, 9.684], [9.26, 3.594, 5.864], [5.319, 1.043, 6.44], [2.896, 2.782, 9.261], [9.431, 3.002, 12.916], [5.379, 1.795, 10.642], [9.29, 6.03, 7.546], [9.034, 8.709, 5.837], [0.013, 8.662, 5.187], [8.076, 6.075, 6.464], [2.578, 8.879, 5.527], [1.52, 6.485, 5.438], [8.101, 0.973, 5.94], [4.168, 9.039, 15.986], [2.024, 7.488, 11.521], [2.038, 0.837, 12.589], [2.669, 2.29, 12.771], [3.565, 8.89, 7.956], [4.25, 2.17, 6.044], [2.763, 10.474, 13.769], [6.926, 8.748, 12.032], [7.01, 5.548, 24.795], [10.174, 3.792, 20.96], [4.298, 5.786, 24.895], [4.431, 9.19, 21.226], [0.229, 5.809, 19.561], [2.475, 0.929, 21.364], [8.497, 9.159, 18.942], [4.415, 1.883, 24.935], [8.322, 0.434, 24.937], [5.932, 3.222, 17.927], [8.255, 2.363, 19.413], [9.206, 8.94, 20.951], [5.652, 6.154, 12.972], [7.08, 7.476, 24.109], [1.516, 3.742, 23.326], [5.376, 7.498, 25.328], [0.096, 3.666, 24.914], [7.651, 4.252, 21.668], [2.701, 9.128, 20.256], [9.506, 1.981, 17.678], [10.482, 7.51, 21.41], [1.455, 10.535, 19.389], [8.354, 1.63, 22.657], [5.442, 5.44, 19.492], [9.672, 9.256, 24.73], [10.516, 10.475, 21.006], [4.021, 5.43, 21.094], [7.901, 0.219, 20.798], [9.558, 1.822, 21.025], [8.139, 8.234, 25.502], [8.425, 6.358, 22.964], [9.288, 5.285, 24.489], [5.805, 2.132, 23.502], [1.239, 3.971, 19.652], [2.829, 2.292, 23.853], [5.008, 5.573, 23.08], [0.534, 1.934, 19.511], [2.444, 5.198, 24.332], [3.093, 0.175, 25.094], [8.597, 9.189, 23.02], [6.5, 4.054, 23.347], [6.653, 7.381, 17.704], [3.311, 9.444, 22.874], [2.607, 3.831, 21.619], [10.371, 6.945, 24.975], [4.288, 9.112, 24.564], [7.347, 6.453, 16.035], [4.092, 2.004, 21.07], [4.745, 3.833, 25.41], [5.606, 0.193, 25.055], [8.133, 3.473, 24.393], [5.298, 1.297, 19.363], [7.946, 5.458, 19.383], [9.262, 5.708, 21.128], [5.272, 3.65, 21.276], [9.5, 1.977, 24.272], [7.82, 7.429, 20.808], [0.32, 0.528, 24.882], [5.626, 5.519, 15.91], [6.798, 3.893, 19.735], [6.942, 0.293, 23.429], [1.782, 7.24, 19.787], [10.448, 4.708, 15.088], [2.991, 7.526, 24.79], [1.802, 0.396, 23.361], [3.102, 7.585, 18.26], [1.408, 7.003, 23.583], [5.913, 8.947, 23.162], [0.415, 1.997, 22.757], [0.174, 5.307, 22.91], [0.95, 8.972, 23.698], [5.018, 7.291, 20.946], [3.56, 4.6, 13.105], [0.452, 0.777, 13.114], [8.71, 3.656, 14.586], [9.213, 9.845, 15.345], [7.495, 6.835, 12.805], [4.914, 1.312, 16.149], [9.298, 7.077, 16.75], [4.006, 2.04, 17.889], [7.083, 7.911, 14.692], [1.424, 6.04, 16.94], [7.799, 0.642, 17.544], [5.817, 10.365, 14.02], [6.474, 7.082, 19.492], [3.618, 3.356, 16.656], [2.722, 5.4, 19.567], [5.461, 0.328, 11.325], [5.886, 9.151, 19.542], [9.711, 9.07, 17.248], [3.143, 2.824, 19.381], [7.735, 9.698, 13.909], [5.604, 3.636, 16.019], [10.269, 5.316, 16.769], [0.147, 3.726, 17.858], [5.27, 0.478, 21.737], [4.318, 10.486, 14.98], [8.254, 4.611, 16.564], [1.055, 8.586, 15.794], [2.746, 7.499, 16.377], [3.396, 7.018, 12.182], [9.372, 2.315, 15.75], [3.511, 6.624, 14.746], [10.616, 0.364, 17.646], [0.56, 8.7, 18.859], [8.128, 5.522, 14.209], [2.53, 6.742, 21.785], [9.237, 8.305, 13.261], [2.843, 0.579, 17.965], [7.01, 0.172, 19.165], [0.316, 9.176, 14.011]]}, "run_times": ["melt and quench of 2 cells with the learned potential PET-MAD, 64 runs (183 atoms): 2,606 to 5,944 s each on 4 vCPUs (AMD EPYC, Intel Xeon).", "r²SCAN relaxation, 127 runs (183 atoms): 111 to 763 s each on 16 vCPUs (AMD EPYC, Intel Xeon).", "HSE06 single point, 4 runs (183 atoms): 611 to 882 s each on 16 vCPUs (AMD EPYC, Intel Xeon)."]}